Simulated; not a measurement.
{"formula": "KCdCo2Cl8", "space_group": "P-1", "property": "effective masses", "method": {"name": "r²SCAN+U+rVV10 without spin–orbit coupling or phonons, as the bare bands' conductivity masses, averaged over each edge's carriers at 300 K", "program": "The DFT code and BoltzTraP2 26.3.1"}, "notes": ["A carrier's mass is the harmonic mean over directions.", "The distance to the next band is the least at one k-point, among the states within 0.1 eV of the edge.", "The moments are held in their order, which a real crystal may have lost at 300 K. Another order, even of nearly the same energy, can halve or double a heavy mass.", "Values are capped at 50 mₑ. A heavier mass is only rough, and the interpolation's noise can make it far too light.", "These masses can depend strongly on the U, and with the same U two codes differed by a quarter in one of our tests. Real carriers in such a crystal may hop as small polarons, which are left out.", "The remaining notes are on the crystal's structure and ground state.", "In our tests on five chlorides and bromides, the gap in r²SCAN with a U was up to 1.5 eV too narrow.", "r²SCAN+U+rVV10 can choose the wrong magnetic order, or give one to a crystal that really has none."], "caution": "Some of these results are doubtful; see the notes after them.", "values": {"electron_mass_mₑ": 14, "electron_masses_by_direction_mₑ": {"at 11° from c": 9.4, "at 2° from the normal to the bc plane": 16, "at 27° from the normal to the ac plane": 24}, "electron_density_of_states_mass_mₑ": 7.7, "effective_density_of_conduction_states_at_300_K_per_cm3": 5.4e+20, "distance_to_the_next_conduction_band_of_its_spin_eV": 2.58, "hole_mass_mₑ": 16, "hole_masses_by_direction_mₑ": {"at 5° from a": 8.6, "at 18° from [1−1−1]": 20, "at 12° from [01−1]": "over 50"}, "hole_density_of_states_mass_mₑ": 10, "effective_density_of_valence_states_at_300_K_per_cm3": 8e+20, "distance_to_the_next_valence_band_of_its_spin_eV": 0.1}, "structure": {"cell": {"a": 6.207, "b": 6.309, "c": 9.366, "alpha": 71.87, "beta": 73.12, "gamma": 60.63}, "sites": [["K", "1a", 0, 0, 0], ["Cd", "1h", 0.5, 0.5, 0.5], ["Co", "2i", 0.2485, 0.2411, 0.253], ["Cl", "2i", 0.1151, 0.7858, 0.6764], ["Cl", "2i", 0.2062, 0.5748, 0.319], ["Cl", "2i", 0.3453, 0.2971, 0.0026], ["Cl", "2i", 0.4313, 0.115, 0.6643]], "relaxed_in": "r²SCAN+U+rVV10 (U = 2.3 eV on Co)", "starting_structure": "a calculated one from the Alexandria database"}, "ground_state": {"method": "r²SCAN+U+rVV10", "program": "dft", "energy_above_hull_meV_per_atom": 99, "magnetic_order": "antiferromagnetic", "kind_of_order_is_decided_in_this_method": false}, "notes_on_the_results": {"notes": ["Holes: 8.55 mₑ at 5° from a, 19.9 at 18° from [1−1−1] and 57 at 12° from [01−1], with a harmonic mean of 16.2. Their density-of-states mass, with all bands and valleys, is 10.0 mₑ. At the edge's own wavevector, the next band of its spin lies 0.18 eV lower. Among the states within 0.1 eV of the edge, that vertical distance falls to about 0.10 eV.", "The gap of these bands, 0.15 eV, is well under HSE06's, 0.35, but HSE06 can overstate the gaps of such compounds, so either may be the nearer.", "The real crystal may be a metal, without these band edges.", "The magnetic cell is twice as large as the crystal's primitive cell. That folds the bands, so the next band can be the same one, brought from another wavevector.", "The remaining notes are on the crystal's structure and ground state.", "The crystal's relaxation began in space group R-3 with 12 atoms in the primitive cell, and didn't keep that symmetry.", "The magnetic order is undecided, since the lowest states are too close to rank with confidence."], "on_the_method": {"known_error": "We have no test on magnets or on bands as narrow as its electrons' and holes', whose masses depend strongly on the functional and the U, and whose real carriers often hop as small polarons."}}, "run_times": {"this_property": ["r²SCAN+U+rVV10 single point with band energies, 4 runs (24 atoms, 192 k-points, spin-polarised): from 2.2 min (bands at 52 k-points) to 4.4 min (bands at 320 k-points) on 16 vCPUs (Intel Xeon), summing to 14 min.", "BoltzTraP2, band interpolation and Boltzmann transport (24 atoms, 14 bands, 273 irreducible k-points): 5 s on 4 vCPUs (AMD EPYC).", "Together these used 3.8 vCPU-hours."]}}